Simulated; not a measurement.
{"formula": "NiCu4Au5", "space_group": "P4/mmm", "property": "plasma frequency and Fermi velocity", "method": {"name": "r²SCAN", "program": "The DFT code and BoltzTraP2 26.3.1", "known_error": "In our tests on 28 metals, its plasma frequencies missed the measured ones by 13% in the median and were mostly too high, most of all in the magnets Fe and FeSn, at 1.7 and 2.6 times the measured."}, "notes": ["BoltzTraP2 interpolated the bands from 918 irreducible k-points. The sums over the Fermi surface are at 300 K, without spin–orbit coupling. The plasma frequency is Drude's, unscreened. All electrons are taken to have one mean free path λ, which isn't calculated. Correlations that make electrons heavier are left out."], "values": {"plasma_frequency_eV": 6.91, "rms_fermi_velocity_1e5_m_per_s": 8.95, "resistivity_times_mean_free_path_1e-16_ohm_m2": 9.53}, "structure": {"cell": {"a": 2.883, "c": 17.329}, "sites": [["Ni", "1a", 0, 0, 0], ["Cu", "2g", 0, 0, 0.197], ["Cu", "2g", 0, 0, 0.3991], ["Au", "1d", 0.5, 0.5, 0.5], ["Au", "2h", 0.5, 0.5, 0.097], ["Au", "2h", 0.5, 0.5, 0.2982]], "relaxed_in": "r²SCAN", "starting_structure": "a calculated one from the Alexandria database"}, "ground_state": {"method": "r²SCAN", "program": "dft", "energy_above_hull_meV_per_atom": 28, "magnetic_order": "none"}, "notes_on_the_results": {"notes": ["On their own k-mesh, these sums have 0.33 states per eV and atom at the Fermi level.", "The resistivity times λ is 9.12 × 10⁻¹⁶ Ω m² in the ab plane and 10.5 along c, with a harmonic mean of 9.53."]}, "run_times": {"this_property": ["r²SCAN single point with band energies (10 atoms, 392 k-points, bands at 70 k-points): 21 s on 4 vCPUs (AMD EPYC).", "r²SCAN single point with band energies, 7 runs (10 atoms, 392 k-points): from 7 s (bands at 162 k-points) to 25 s (bands at 459 k-points) on 16 vCPUs, summing to 2.0 min.", "BoltzTraP2, band interpolation and Boltzmann transport, 4 runs (10 atoms, 12 bands): from 23 s (70 irreducible k-points) to 26 s (918 irreducible k-points) on 4 vCPUs (Intel Xeon), summing to 97 s.", "Together these used 39 vCPU-minutes."]}}